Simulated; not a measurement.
{"material": "amorphous Y₀.₉La₀.₁O₀.₉₁N₀.₃₉ on monolayer MoS₂", "family": "amorphous insulators on monolayer channels", "design": {"channel": "MoS2", "host": "Y", "guest": "La", "share": 0.1, "nitrogen": 0.3}, "what": "one periodic stack of amorphous Y₀.₉La₀.₁O₀.₉₁N₀.₃₉ and monolayer MoS₂, with two interfaces", "formula": "La5Mo12Y43H8N20O46S24", "method": "A stack is periodic, with one perfect trigonal prismatic sheet of 12 formula units between the two faces of a film of the insulator. The film was melted and quenched alone by the learned potential PET-MAD, with every mass set to 25 u, and four hydrogens on each face, which extra anions balance (two H₂O in an oxide). Restraints kept it within 21 Å, the anions apart, and each hydrogen on an anion near its face. That potential, with D3's dispersion, laid the sheet on the film and set the stack's height. Then r²SCAN+rVV10 relaxed its atoms for up to about eight steps at Γ, and r²SCAN at one other k-point lined up the sheet and the film's middle by the potentials at their atoms. The insulator's edges are medians over 6 cells of the glass alone, which PET-MAD quenched and r²SCAN relaxed. They are from PBE0 with 1/ε∞ of exact exchange, in one snapshot of PET-MAD's zero-point and 300 K vibrations. The sheet is cut from the 2H crystal, as r²SCAN+rVV10 relaxes that. Its edges are the free sheet's in HSE06, each moved as spin–orbit coupling moves r²SCAN's. The code is our DFT code, but for the crystal, the spin–orbit shifts and the glass's ε∞, which are VASP's.", "check_against_measurements": {"summary": "This method failed its check, against 20 barriers for holes by photoemission on MoS₂ and WS₂ of one or more layers. A change of insulator was 1.31 eV off (root mean square), where 0.5 was allowed and predicting no change gives 1.28. The values were 1.0 eV off, and the worst, one each of TiO₂ and ZnO, 2.5 eV. Three changes of channel on silica were 0.95 eV off, against 0.57. Six conduction edges by internal photoemission were from 0.4 eV too low to 1.4 eV too high. These figures are from before hydrogen was tethered to the anions in the melt. The channel's gap, which the barrier for electrons subtracts, is unchecked, as are the density, the permittivity and the bonds.", "properties": {}}, "caveats": ["The barriers rest on the dipoles of the film's faces, which the potential and the assumed amount of hydrogen set, and the standard errors leave that out. The potential feels no long-range field, and nothing keeps a film unpolarised. So a stack's barriers are for the film's middle, between faces whose own can differ by 2 eV. An insulator that is grown on a sheet may meet it quite differently, and its screening of the sheet's gap isn't included.", "A stack has a gap if r²SCAN gives it over 0.3 eV at its one k-point. The others are averaged in, and the mean is unsound if they are the majority.", "By our own rule, a cell is partly crystallised if its cations' strongest Bragg peak is over half a perfect crystal's. Glassy ones have 0.15 to 0.4 of it, and some lie between.", "The hybrid's gaps of these glasses can miss those of real films by about 2 eV either way. Silica's is 9.9 eV against a measured 8.9 (Afanas'ev and Stesmans, 2000).", "The quick quench leaves defects in some films, such as molecules of water, or silicon with under four anions."], "this_stack": {"electron_barrier_ev": null, "hole_barrier_ev": null, "r2scan_gap_at_one_k_point_ev": 0.021}, "mean_of_all_stacks": {"electron_barrier_ev": null, "hole_barrier_ev": null, "percent_with_a_gap": 0.0}, "partly_crystallised": false, "strongest_bragg_peak_of_the_cations": 0.207, "closest_pair_across_without_hydrogen": {"atoms": "S–N", "angstrom": 3.04}, "hydrogens_on_no_anion": 0, "oxygens_with_two_or_more_hydrogens": 0, "quench_ps": 14.4, "structure_from_learned_potential": {"lattice_angstrom": [[11.0, 0.0, 0.0], [-5.5, 9.526, 0.0], [0.0, 0.0, 25.204]], "sites_fractional": [["Mo", 0.167, 0.6601, 0.0502], ["S", 0.8281, 0.3219, 0.9943], ["S", 0.832, 0.324, 0.115], ["Mo", 0.3303, 0.9893, 0.0524], ["S", 0.9963, 0.6566, 0.9902], ["S", 0.0019, 0.6582, 0.1142], ["Mo", 0.1655, 0.1574, 0.0521], ["S", 0.8317, 0.824, 0.993], ["S", 0.8335, 0.8236, 0.1159], ["Mo", 0.3351, 0.4917, 0.0494], ["S", 0.9961, 0.1564, 0.9909], ["S", 0.0024, 0.1606, 0.1153], ["Mo", 0.4987, 0.8243, 0.0523], ["S", 0.1642, 0.4902, 0.9884], ["S", 0.1747, 0.497, 0.1091], ["Mo", 0.4983, 0.3262, 0.0525], ["S", 0.1645, 0.9897, 0.9905], ["S", 0.1653, 0.9909, 0.1141], ["Mo", 0.6661, 0.658, 0.0537], ["S", 0.3322, 0.3221, 0.9891], ["S", 0.3314, 0.3273, 0.1132], ["Mo", 0.8331, 0.9908, 0.0546], ["S", 0.5031, 0.6601, 0.9896], ["S", 0.4971, 0.6564, 0.1138], ["Mo", 0.6642, 0.1553, 0.055], ["S", 0.3344, 0.8271, 0.9893], ["S", 0.3315, 0.8236, 0.1135], ["Mo", 0.8327, 0.4919, 0.0537], ["S", 0.4994, 0.1583, 0.9924], ["S", 0.4956, 0.1582, 0.1145], ["Mo", 0.9993, 0.8235, 0.0529], ["S", 0.6675, 0.4922, 0.9916], ["S", 0.6654, 0.4913, 0.1151], ["Mo", 1.0, 0.325, 0.0525], ["S", 0.6682, 0.9918, 0.9926], ["S", 0.6641, 0.9882, 0.1161], ["O", 0.116, 0.5646, 0.6441], ["O", 0.54, 0.6977, 0.8263], ["Y", 0.5944, 0.3966, 0.3477], ["O", 0.9698, 0.9005, 0.3232], ["Y", 0.4841, 0.2274, 0.2354], ["Y", 0.3535, 0.9061, 0.8353], ["O", 0.8497, 0.8955, 0.4275], ["Y", 0.4114, 0.0826, 0.7265], ["Y", 0.2464, 0.256, 0.5414], ["O", 0.135, 0.8238, 0.2437], ["Y", 0.084, 0.473, 0.8227], ["O", 0.5804, 0.0867, 0.8784], ["Y", 0.9332, 0.0884, 0.3523], ["Y", 0.492, 0.5672, 0.2613], ["O", 0.8048, 0.5829, 0.8199], ["Y", 0.4656, 0.5702, 0.4845], ["N", 0.0936, 0.5242, 0.5296], ["O", 0.5384, 0.0715, 0.5775], ["La", 0.8598, 0.686, 0.2671], ["O", 0.017, 0.1559, 0.5261], ["Y", 0.2887, 0.5869, 0.5901], ["N", 0.6049, 0.32, 0.4327], ["O", 0.7387, 0.384, 0.5485], ["O", 0.9299, 0.8774, 0.7476], ["O", 0.9278, 0.3933, 0.7624], ["Y", 0.4021, 0.8357, 0.3634], ["O", 0.4255, 0.4657, 0.5663], ["O", 0.6348, 0.4804, 0.6502], ["Y", 0.0143, 0.7871, 0.8045], ["Y", 0.9655, 0.1204, 0.6152], ["Y", 0.9686, 0.4942, 0.3678], ["N", 0.2717, 0.0444, 0.8045], ["Y", 0.6766, 0.7566, 0.3664], ["N", 0.9362, 0.941, 0.8676], ["O", 0.7906, 0.6254, 0.3619], ["Y", 0.6275, 0.2649, 0.627], ["N", 0.8871, 0.3381, 0.8755], ["O", 0.5258, 0.3997, 0.8657], ["Y", 0.0045, 0.8629, 0.6691], ["La", 0.6603, 0.64, 0.8711], ["Y", 0.0654, 0.3904, 0.6956], ["O", 0.9641, 0.5516, 0.2844], ["O", 0.4096, 0.1978, 0.6491], ["La", 0.949, 0.896, 0.526], ["Y", 0.62, 0.9087, 0.4735], ["Y", 0.6828, 0.3383, 0.8435], ["O", 0.6237, 0.1364, 0.2337], ["N", 0.4205, 0.802, 0.2704], ["O", 0.6919, 0.6477, 0.5065], ["O", 0.1378, 0.2877, 0.818], ["N", 0.6179, 0.273, 0.762], ["La", 0.7835, 0.5011, 0.7256], ["N", 0.4752, 0.7447, 0.5331], ["Y", 0.8035, 0.1109, 0.8842], ["Y", 0.2978, 0.0015, 0.5939], ["O", 0.2614, 0.4611, 0.2733], ["Y", 0.6985, 0.1687, 0.3924], ["O", 0.4319, 0.1787, 0.3204], ["N", 0.0389, 0.437, 0.209], ["O", 0.223, 0.9326, 0.6793], ["O", 0.7552, 0.3299, 0.3342], ["O", 0.1586, 0.2028, 0.3298], ["Y", 0.1261, 0.2493, 0.2448], ["Y", 0.3303, 0.0676, 0.4318], ["O", 0.1826, 0.3434, 0.6252], ["O", 0.9673, 0.6085, 0.4386], ["Y", 0.9462, 0.5308, 0.5916], ["N", 0.6146, 0.4564, 0.2548], ["Y", 0.0012, 0.3122, 0.4806], ["O", 0.7624, 0.1519, 0.4778], ["N", 0.2082, 0.608, 0.3614], ["O", 0.6842, 0.7634, 0.2757], ["Y", 0.2424, 0.4214, 0.3684], ["Y", 0.4481, 0.6477, 0.7478], ["O", 0.7845, 0.0701, 0.8046], ["Y", 0.7598, 0.5083, 0.4753], ["Y", 0.4028, 0.3959, 0.66], ["O", 0.2242, 0.5592, 0.7488], ["N", 0.4801, 0.6623, 0.6571], ["La", 0.2082, 0.7239, 0.4732], ["Y", 0.6506, 0.6564, 0.5966], ["N", 0.9408, 0.1543, 0.7018], ["O", 0.4019, 0.8739, 0.7566], ["N", 0.2198, 0.8984, 0.3723], ["Y", 0.5511, 0.8948, 0.6178], ["O", 0.0147, 0.6939, 0.7247], ["N", 0.6715, 0.9703, 0.3536], ["O", 0.8953, 0.7065, 0.6025], ["Y", 0.3373, 0.2853, 0.8153], ["Y", 0.5857, 0.1828, 0.5047], ["Y", 0.1897, 0.624, 0.2685], ["Y", 0.8285, 0.3072, 0.2559], ["N", 0.9727, 0.2963, 0.3924], ["Y", 0.9945, 0.8109, 0.4008], ["Y", 0.6659, 0.9634, 0.2638], ["O", 0.483, 0.5261, 0.3479], ["O", 0.1544, 0.7104, 0.8374], ["O", 0.2546, 0.3794, 0.4628], ["Y", 0.227, 0.7415, 0.6983], ["O", 0.8411, 0.3636, 0.6587], ["N", 0.8985, 0.1486, 0.2692], ["N", 0.4736, 0.9842, 0.4433], ["O", 0.3703, 0.1606, 0.5216], ["O", 0.2564, 0.1538, 0.2289], ["O", 0.3205, 0.8103, 0.6133], ["O", 0.7652, 0.9058, 0.5967], ["Y", 0.2013, 0.018, 0.3024], ["O", 0.4059, 0.4238, 0.7456], ["O", 0.5865, 0.0688, 0.6781], ["Y", 0.7546, 0.1724, 0.7352], ["O", 0.5044, 0.7265, 0.4201], ["N", 0.0971, 0.0239, 0.6006], ["Y", 0.9775, 0.0785, 0.7786], ["N", 0.1354, 0.8935, 0.4837], ["H", 0.4067, 0.8647, 0.2434], ["H", 0.1604, 0.8636, 0.2086], ["H", 0.0514, 0.3834, 0.1787], ["H", 0.0128, 0.5003, 0.188], ["H", 0.906, 0.9067, 0.9058], ["H", 0.9156, 0.3889, 0.9111], ["H", 0.5526, 0.0948, 0.9142], ["H", 0.0424, 0.0025, 0.8747]]}, "structure_after_r2scan": {"lattice_angstrom": [[11.0, 0.0, 0.0], [-5.5, 9.526, 0.0], [0.0, 0.0, 25.204]], "sites_fractional": [["Mo", 0.199, 0.5996, 0.0516], ["S", 0.8629, 0.2599, 0.994], ["S", 0.8636, 0.2645, 0.1159], ["Mo", 0.3606, 0.928, 0.0531], ["S", 0.0302, 0.5972, 0.9902], ["S", 0.0321, 0.6022, 0.1119], ["Mo", 0.1987, 0.0996, 0.0535], ["S", 0.8619, 0.7662, 0.9917], ["S", 0.8652, 0.7646, 0.115], ["Mo", 0.3663, 0.43, 0.0517], ["S", 0.0318, 0.0989, 0.9925], ["S", 0.0329, 0.0992, 0.1168], ["Mo", 0.5297, 0.766, 0.0533], ["S", 0.1964, 0.4289, 0.9906], ["S", 0.2028, 0.4324, 0.1126], ["Mo", 0.5321, 0.2685, 0.0533], ["S", 0.1984, 0.9337, 0.9903], ["S", 0.1958, 0.9309, 0.1145], ["Mo", 0.6976, 0.5964, 0.0535], ["S", 0.3647, 0.2631, 0.9905], ["S", 0.3662, 0.267, 0.1151], ["Mo", 0.8648, 0.9345, 0.0544], ["S", 0.5321, 0.5999, 0.9916], ["S", 0.5304, 0.5978, 0.115], ["Mo", 0.6966, 0.0959, 0.0556], ["S", 0.3651, 0.7658, 0.9904], ["S", 0.3618, 0.763, 0.115], ["Mo", 0.8625, 0.4311, 0.0526], ["S", 0.5306, 0.0982, 0.9945], ["S", 0.5262, 0.0967, 0.1152], ["Mo", 0.0313, 0.7662, 0.0514], ["S", 0.6978, 0.4319, 0.9905], ["S", 0.6992, 0.4324, 0.1157], ["Mo", 0.0315, 0.2628, 0.0543], ["S", 0.6985, 0.9335, 0.992], ["S", 0.696, 0.9296, 0.1169], ["O", 0.1059, 0.5799, 0.6447], ["O", 0.5299, 0.7143, 0.8259], ["Y", 0.5866, 0.4125, 0.3483], ["O", 0.9597, 0.9158, 0.3229], ["Y", 0.4773, 0.2424, 0.2363], ["Y", 0.3419, 0.9263, 0.834], ["O", 0.8405, 0.9132, 0.4264], ["Y", 0.4021, 0.1017, 0.7254], ["Y", 0.238, 0.2727, 0.5411], ["O", 0.1262, 0.8382, 0.2454], ["Y", 0.0706, 0.4911, 0.823], ["O", 0.5652, 0.1008, 0.8746], ["Y", 0.9231, 0.1011, 0.3531], ["Y", 0.4799, 0.5812, 0.2628], ["O", 0.7943, 0.6016, 0.8196], ["Y", 0.4545, 0.588, 0.4845], ["N", 0.0847, 0.5417, 0.5294], ["O", 0.5287, 0.0886, 0.5765], ["La", 0.8491, 0.702, 0.2674], ["O", 0.0076, 0.1728, 0.5258], ["Y", 0.2797, 0.6038, 0.5905], ["N", 0.595, 0.3388, 0.4325], ["O", 0.7303, 0.4012, 0.548], ["O", 0.9225, 0.8978, 0.7477], ["O", 0.9166, 0.4114, 0.7622], ["Y", 0.3979, 0.8527, 0.3648], ["O", 0.4168, 0.4836, 0.566], ["O", 0.6268, 0.4971, 0.6486], ["Y", 0.0054, 0.8053, 0.8033], ["Y", 0.9584, 0.141, 0.6149], ["Y", 0.9542, 0.5091, 0.3686], ["N", 0.2582, 0.0627, 0.8037], ["Y", 0.6657, 0.7717, 0.3668], ["N", 0.9125, 0.9701, 0.8713], ["O", 0.7811, 0.6394, 0.3611], ["Y", 0.6174, 0.2826, 0.626], ["N", 0.873, 0.3562, 0.8783], ["O", 0.5136, 0.4122, 0.8653], ["Y", 0.9947, 0.8825, 0.6683], ["La", 0.6464, 0.6519, 0.8708], ["Y", 0.0597, 0.4081, 0.6965], ["O", 0.951, 0.5648, 0.2841], ["O", 0.3992, 0.2158, 0.648], ["La", 0.9391, 0.9159, 0.5254], ["Y", 0.6126, 0.9251, 0.4743], ["Y", 0.6738, 0.3558, 0.841], ["O", 0.6236, 0.1605, 0.2318], ["N", 0.4101, 0.8228, 0.2715], ["O", 0.6824, 0.6688, 0.5056], ["O", 0.1254, 0.3053, 0.8182], ["N", 0.607, 0.2925, 0.7598], ["La", 0.7743, 0.5192, 0.724], ["N", 0.4652, 0.762, 0.5336], ["Y", 0.788, 0.1254, 0.883], ["Y", 0.2918, 0.02, 0.5942], ["O", 0.2515, 0.4791, 0.2741], ["Y", 0.6905, 0.1835, 0.392], ["O", 0.4222, 0.194, 0.3206], ["N", 0.053, 0.4531, 0.2104], ["O", 0.2126, 0.9505, 0.6782], ["O", 0.7438, 0.341, 0.3324], ["O", 0.1482, 0.2167, 0.3297], ["Y", 0.1142, 0.2649, 0.2453], ["Y", 0.3295, 0.096, 0.43], ["O", 0.1745, 0.3601, 0.6248], ["O", 0.9553, 0.6253, 0.4394], ["Y", 0.9366, 0.5461, 0.592], ["N", 0.6027, 0.471, 0.2534], ["Y", 0.9911, 0.3281, 0.4803], ["O", 0.7541, 0.1679, 0.4777], ["N", 0.1956, 0.625, 0.3629], ["O", 0.6712, 0.7785, 0.2754], ["Y", 0.2286, 0.4361, 0.3688], ["Y", 0.4355, 0.6633, 0.7472], ["O", 0.7759, 0.0979, 0.8036], ["Y", 0.7477, 0.5259, 0.4761], ["Y", 0.3951, 0.4148, 0.6589], ["O", 0.2122, 0.5788, 0.75], ["N", 0.4721, 0.6799, 0.657], ["La", 0.1971, 0.7371, 0.4738], ["Y", 0.6414, 0.6745, 0.5958], ["N", 0.9322, 0.1706, 0.7012], ["O", 0.3899, 0.8933, 0.7563], ["N", 0.2102, 0.9187, 0.3735], ["Y", 0.5414, 0.9118, 0.6166], ["O", 0.0056, 0.7135, 0.7252], ["N", 0.6625, 0.9842, 0.353], ["O", 0.8892, 0.7243, 0.6013], ["Y", 0.3247, 0.3017, 0.8142], ["Y", 0.5782, 0.1995, 0.504], ["Y", 0.1784, 0.6458, 0.2714], ["Y", 0.8288, 0.3252, 0.2556], ["N", 0.9629, 0.3126, 0.3916], ["Y", 0.9816, 0.8265, 0.4003], ["Y", 0.6555, 0.9785, 0.2646], ["O", 0.4741, 0.5413, 0.3484], ["O", 0.1438, 0.7293, 0.8386], ["O", 0.2444, 0.3973, 0.4626], ["Y", 0.2165, 0.7595, 0.6976], ["O", 0.8306, 0.3766, 0.6582], ["N", 0.8887, 0.1611, 0.2688], ["N", 0.4686, 0.0055, 0.4411], ["O", 0.3603, 0.1758, 0.52], ["O", 0.2463, 0.1675, 0.2285], ["O", 0.3108, 0.827, 0.6128], ["O", 0.7588, 0.9238, 0.594], ["Y", 0.1908, 0.0359, 0.3026], ["O", 0.39, 0.4401, 0.7445], ["O", 0.5729, 0.0848, 0.677], ["Y", 0.7462, 0.1925, 0.7318], ["O", 0.4943, 0.7447, 0.4204], ["N", 0.0888, 0.0424, 0.5987], ["Y", 0.9658, 0.0971, 0.778], ["N", 0.1292, 0.916, 0.4775], ["H", 0.3916, 0.8792, 0.2431], ["H", 0.1536, 0.8798, 0.2105], ["H", 0.1433, 0.4748, 0.1914], ["H", 0.9982, 0.472, 0.182], ["H", 0.8827, 0.9207, 0.9074], ["H", 0.8929, 0.4081, 0.9138], ["H", 0.5378, 0.1129, 0.9101], ["H", 0.0178, 0.0341, 0.8791]]}, "definitions": "The barrier for holes is the channel's valence edge less the insulator's, and that for electrons is the insulator's conduction edge less the channel's. By our own rule, the glass's valence edge passes over one filled level for every 20 anions, which in oxides usually puts it 0.2 to 0.7 eV under the highest, and with nitrogen can put it further. Its conduction edge passes over up to as many empty levels that are spread over fewer than ten atoms.", "notes_on_the_results": {"why_null": "Most of this design's stacks have no gap, so charge can cross their interfaces and pin the line-up. The mean barriers are left null, as are those of each stack with no gap."}, "run_times": ["r²SCAN and HSE06 on the channel in our DFT code, 2 runs (3 to 12 atoms): 8 to 30 s each on 16 vCPUs (AMD EPYC, Intel Xeon).", "melt, quench and vibrations of the glass with PET-MAD, 6 runs (99 atoms): 1,767 to 1,987 s each on 4 vCPUs (AMD EPYC).", "r²SCAN relaxation of the glass in our DFT code, 6 runs (99 atoms): 132 to 660 s each on 16 vCPUs (AMD EPYC, Intel Xeon).", "levels of the glass in our DFT code, once with HSE06 and twice with dielectric-dependent PBE0, 6 runs (99 atoms): 228 to 455 s each on 16 vCPUs (AMD EPYC).", "melt and quench of the film with PET-MAD, 16 runs (122 atoms): 691 to 2,136 s each on 4 vCPUs (AMD EPYC, Intel Xeon).", "relaxation of the sheet on the film with PET-MAD and D3, 16 runs (158 atoms): 229 to 1,014 s each on 4 vCPUs (AMD EPYC, Intel Xeon).", "r²SCAN+rVV10 relaxation of the stack in our DFT code, 16 runs (158 atoms): 66 to 253 s each on 16 vCPUs (AMD EPYC, Intel Xeon)."]}